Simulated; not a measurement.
{"material": "amorphous Ta₇₈Ti₂₂ oxide", "family": "optical oxide films and glasses", "design": {"base": "Ta", "second": "Ti", "second_percent": 22, "third": null, "third_percent": 0, "fourth": null, "fourth_percent": 0}, "nominal_atomic_percent": {"O": 70.5, "Ta": 23.01, "Ti": 6.49}, "method": "One cell of this glass, which learned potentials quenched from the melt and DFT then relaxed. One cell's values scatter about the glass's. Springs kept the hot anions from pairing. So fast a quench leaves more disorder than a real glass has, and the composition may really crystallise or unmix. VASP then calculated the cells in r²SCAN+rVV10 at one k-point, without spin. A cell counts as relaxed if no force is over 0.15 eV/Å. A learned potential proposes how the ions follow a strain or a field, and directions in which it slides are pinned. That can leave one cell's modulus a fifth too high. The moduli are Voigt's averages, an upper bound. Neighbours are counted within 1.32 times the cation's usual distance to its three nearest anions, and their means are over the cations. The mean bond length averages each kind of bond's median. The formation energy is from the elements' crystals and molecules, whose runs had their own cutoff and k-meshes, with no correction. The electrons' responses are plain r²SCAN's. The spectrum is of independent electrons on a finer mesh, with the empty bands raised by HSE06's shift. Tauc's line is fitted where α is 30,000 to 200,000 per cm, and no gap is given where it ends well below the cells' lowest transitions. The index is at 633 nm, from ε∞ in a finite field, with that spectrum's dispersion.", "check_against_measurements": {"summary": "Against measurements on dense films and bulk glasses of oxides and oxynitrides, this method's mean error, and its root-mean-square error in a change, were: density 1% low and 5% (45 cases); Young's modulus 18% low and 21% (29 cases); index 1% high and 3% (34 cases); dielectric constant κ 3% low and 37% (76 cases); Tauc gap 13% low and 23% (31 cases, and 1 with no value). Over amorphous materials of all sorts, they were 1% high and 2% for 50 bond lengths, and 1% high and 13% for 53 coordination numbers. No formation energy or thermal conductivity was compared.", "properties": {"density": {"bar": "met", "least_change_taken_as_resolved": "12%"}, "Young's modulus": {"bar": "missed, with an error in a change of 21% (23% among films), against a bar of 11% and 64% for predicting no change", "least_change_taken_as_resolved": "26%"}, "refractive index": {"bar": "missed, with an error in a change of 4.1% among films, against a bar of 3.5% and 19% for predicting no change", "least_change_taken_as_resolved": "7%"}, "dielectric constant κ": {"bar": "missed, with an error in a change of 37% (45% among films), against a bar of 15% and 90% for predicting no change", "least_change_taken_as_resolved": "57%"}, "Tauc gap": {"bar": "missed, with an error in a change of 23%, against a bar of 9% and 39% for predicting no change", "least_change_taken_as_resolved": "26%"}, "mean bond length": {"bar": "missed, with an error in a change of 2.7% among films, against a bar of 2% and 22% for predicting no change", "least_change_taken_as_resolved": "4%"}, "mean coordination number": {"bar": "missed, with an error in a change of 13% (15% among films), against a bar of 10% and 69% for predicting no change", "least_change_taken_as_resolved": "17%"}}}, "atoms_in_the_cell": {"O": 72, "Ta": 24, "Ti": 6}, "density_g_per_cm3": 6.981, "youngs_modulus_gpa": 113.427, "mean_coordination": 5.667, "mean_bond_length_angstrom": 1.956, "formation_energy_ev_per_atom": -3.085, "bulk_modulus_gpa": 78.134, "shear_modulus_gpa": 45.08, "failures": [], "structure_from_the_learned_potential": {"cubic_cell_side_angstrom": 11.331, "positions_angstrom": {"O": [[11.135, 10.869, 5.919], [7.474, 2.825, 7.211], [4.876, 2.486, 6.768], [2.097, 9.019, 9.703], [7.984, 5.165, 5.454], [8.248, 7.636, 3.186], [4.232, 1.981, 9.356], [2.704, 3.825, 7.83], [6.249, 0.44, 8.348], [8.231, 4.897, 2.482], [9.139, 8.685, 5.559], [4.112, 7.914, 6.567], [1.525, 5.685, 1.106], [4.265, 9.337, 1.181], [11.191, 3.653, 0.698], [1.954, 8.094, 2.469], [6.323, 4.646, 0.4], [5.652, 11.259, 11.175], [4.872, 7.42, 10.939], [10.042, 7.244, 7.709], [0.644, 5.338, 6.735], [7.385, 2.79, 3.913], [1.693, 10.05, 0.87], [6.963, 8.931, 0.809], [1.414, 1.751, 2.962], [10.028, 1.549, 2.532], [6.859, 6.243, 9.85], [7.356, 8.021, 7.737], [5.518, 4.903, 3.337], [6.58, 7.402, 5.266], [8.403, 10.582, 7.315], [10.504, 6.663, 1.88], [7.184, 9.491, 9.821], [6.113, 9.377, 3.562], [2.359, 1.456, 6.939], [10.891, 4.243, 3.142], [7.758, 2.36, 1.494], [1.283, 10.549, 3.517], [10.357, 6.316, 5.056], [3.742, 4.705, 5.63], [8.453, 0.118, 10.966], [9.355, 9.456, 1.353], [9.012, 4.694, 11.262], [1.821, 0.306, 9.402], [7.257, 0.049, 2.063], [2.482, 9.968, 7.019], [1.269, 2.93, 9.816], [4.8, 9.331, 9.003], [3.127, 4.14, 2.684], [4.217, 7.199, 3.845], [1.619, 7.396, 7.601], [8.799, 10.529, 3.745], [3.398, 9.663, 4.415], [7.194, 2.429, 10.132], [2.216, 2.594, 0.822], [1.467, 3.288, 5.221], [0.209, 0.647, 0.226], [5.154, 2.542, 1.876], [8.606, 5.001, 8.637], [8.691, 1.107, 5.17], [9.103, 7.694, 10.317], [3.61, 4.679, 10.916], [10.591, 9.879, 10.066], [3.543, 0.302, 2.219], [1.634, 5.822, 4.05], [1.269, 5.436, 9.664], [3.731, 2.084, 4.383], [10.005, 3.445, 5.666], [5.749, 4.215, 9.042], [5.799, 9.874, 6.278], [3.724, 6.449, 8.72], [0.778, 8.401, 5.304]], "Ta": [[8.369, 7.011, 4.931], [6.512, 3.877, 2.152], [1.503, 10.054, 5.283], [3.124, 8.594, 8.097], [1.767, 4.268, 11.181], [8.445, 6.93, 8.758], [5.001, 8.516, 5.009], [2.489, 1.98, 8.757], [0.102, 4.447, 4.976], [3.349, 2.18, 2.544], [8.916, 9.549, 10.913], [5.899, 2.333, 8.257], [0.316, 1.938, 1.503], [5.418, 9.341, 11.014], [7.577, 4.334, 10.123], [3.692, 5.384, 3.955], [4.887, 5.79, 10.056], [8.328, 1.218, 3.176], [1.024, 10.392, 10.522], [9.874, 4.952, 1.65], [9.305, 10.627, 5.675], [6.649, 9.979, 7.926], [7.665, 9.376, 2.544], [2.853, 9.881, 2.387]], "Ti": [[2.051, 5.507, 8.093], [0.023, 7.1, 6.512], [7.073, 1.03, 0.22], [0.987, 6.667, 2.514], [8.178, 3.359, 5.639], [3.183, 2.826, 5.959]]}}, "structure_relaxed_by_dft": {"cubic_cell_side_angstrom": 11.121, "positions_angstrom": {"O": [[10.949, 10.977, 6.22], [7.297, 2.628, 6.995], [4.668, 2.344, 6.501], [2.812, 9.25, 10.058], [7.855, 4.987, 5.285], [8.039, 7.637, 3.429], [4.001, 1.793, 9.067], [2.502, 3.692, 7.516], [5.997, 0.267, 8.154], [7.93, 4.971, 2.233], [9.372, 8.624, 5.556], [3.914, 7.655, 6.503], [1.614, 5.953, 0.752], [3.824, 9.179, 1.423], [0.118, 3.458, 0.989], [1.396, 8.429, 2.412], [6.281, 4.51, 0.207], [5.434, 10.911, 10.892], [4.677, 7.101, 11.012], [10.089, 7.356, 7.887], [0.831, 5.609, 6.466], [7.174, 2.762, 3.729], [1.544, 10.801, 1.212], [6.633, 8.737, 0.711], [1.532, 1.869, 2.901], [9.958, 1.156, 2.358], [6.757, 6.094, 9.517], [7.542, 7.462, 7.012], [5.221, 4.894, 2.925], [6.149, 6.889, 4.948], [8.203, 10.55, 7.099], [10.267, 6.384, 1.816], [7.754, 8.806, 9.118], [5.74, 9.09, 3.434], [2.214, 1.245, 6.453], [10.132, 3.945, 3.368], [7.776, 2.277, 1.368], [1.242, 10.781, 3.904], [10.073, 6.303, 5.11], [3.471, 4.895, 5.447], [8.189, 10.938, 10.641], [9.116, 9.192, 1.471], [8.968, 4.245, 10.996], [1.488, 0.207, 8.892], [7.025, 0.029, 1.965], [2.83, 9.922, 7.226], [1.294, 2.82, 9.654], [5.088, 8.839, 8.9], [2.814, 4.136, 1.955], [3.723, 7.003, 3.618], [1.572, 7.461, 7.951], [8.331, 10.388, 3.812], [3.278, 9.582, 4.586], [7.062, 2.225, 9.813], [2.334, 2.153, 0.564], [1.352, 3.309, 5.062], [11.057, 0.739, 10.863], [5.167, 2.403, 1.477], [8.624, 4.939, 8.438], [8.785, 1.328, 4.94], [9.035, 7.213, 10.467], [3.657, 4.315, 10.595], [10.753, 9.287, 10.172], [3.737, 0.348, 2.646], [1.366, 5.643, 3.611], [1.245, 5.19, 9.52], [3.773, 2.946, 3.96], [9.897, 3.526, 6.061], [5.667, 4.013, 8.747], [5.796, 9.39, 6.111], [3.715, 6.246, 8.626], [0.967, 8.716, 5.737]], "Ta": [[8.074, 6.88, 5.191], [6.413, 3.772, 2.064], [1.657, 10.532, 5.725], [3.22, 8.376, 8.125], [1.865, 4.12, 0.014], [8.439, 6.863, 8.656], [4.766, 8.126, 4.861], [2.293, 1.908, 8.411], [11.07, 4.496, 4.981], [3.383, 2.141, 2.23], [8.934, 9.106, 10.769], [5.692, 2.185, 8.025], [0.455, 1.534, 1.42], [4.826, 9.086, 11.006], [7.533, 4.126, 9.801], [3.388, 5.141, 3.596], [4.908, 5.587, 9.967], [8.199, 1.183, 3.023], [1.114, 10.391, 10.452], [9.656, 4.662, 1.644], [9.245, 10.517, 5.605], [6.563, 9.669, 7.752], [7.352, 9.146, 2.493], [2.605, 9.903, 2.783]], "Ti": [[2.003, 5.507, 7.999], [11.116, 7.368, 6.401], [6.906, 0.864, 0.132], [0.92, 6.736, 2.174], [8.16, 3.178, 5.534], [3.092, 3.047, 5.705]]}}, "run_times": ["melt and quench on the learned potential PET-MAD-S 1.6 (with VASP's single points, to correct its pressure), 6 runs (98 to 102 atoms): 6,403 to 8,460 s each on 4 vCPUs (AMD EPYC).", "r²SCAN+rVV10 relaxation in VASP, 6 runs (98 to 102 atoms): 501 to 2,742 s each on 16 vCPUs (AMD EPYC, Intel Xeon).", "r²SCAN response to a field in VASP, 4 runs (98 to 102 atoms): 2,370 to 4,110 s each on 16 vCPUs (AMD EPYC).", "r²SCAN+rVV10 force constants in VASP, 4 runs (98 to 102 atoms): 548 to 1,219 s each on 16 vCPUs (AMD EPYC, Intel Xeon).", "r²SCAN+rVV10 elastic constants in VASP, 6 runs (98 to 102 atoms): 1,001 to 1,801 s each on 16 vCPUs (AMD EPYC, Intel Xeon).", "HSE06 levels in VASP, 4 runs (98 to 102 atoms): 309 to 574 s each on 16 vCPUs (AMD EPYC).", "r²SCAN optical spectrum in VASP, 4 runs (98 to 102 atoms): 766 to 1,005 s each on 16 vCPUs (AMD EPYC)."]}